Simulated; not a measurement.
{"formula": "ZrS2", "space_group": "P-3m1", "property": "the electronic permittivity and Born charges in a chosen functional, on the same structure", "method": {"name": "the electrons' response, starting from the crystal as relaxed in r²SCAN+rVV10", "program": "our DFT code", "settings": {"functional": "hse06"}, "run_in": "HSE06", "as_run": ["Our DFT code calculated the response to a field by perturbation theory in HSE06, on the structure from r²SCAN+rVV10."], "by_quantity": ["birefringence: HSE06, on the structure from r²SCAN+rVV10, of the electrons alone, at long wavelengths; in size", "electronic permittivity: HSE06, on the structure from r²SCAN+rVV10", "refractive index: HSE06, on the structure from r²SCAN+rVV10, of the electrons alone, at long wavelengths"], "in_general": "Perturbation theory in the chosen functional, with no U, gives the electrons' response to a uniform field, with local fields and exchange and correlation. The structure and magnetic order stay the ground state's, so a difference between functionals is the electrons' alone. Against about 20 crystals' measurements, the mean permittivity in PBEsol was typically 10% high, in r²SCAN 4% high and in HSE06 2% off, more at narrow gaps. Our DFT code, or in a repeat VASP, gives the permittivity and the Born charges, and our own scripts impose the crystal's symmetry and the charges' sum rule, and take square roots for the indices."}, "notes": ["Our DFT code calculated the response to a field by perturbation theory in HSE06, on the structure from r²SCAN+rVV10."], "structure": {"cell": {"a": 3.674, "c": 5.86}, "sites": [["Zr", "1a", 0, 0, 0], ["S", "2d", "1/3", "2/3", 0.2462]], "relaxed_in": "r²SCAN+rVV10", "starting_structure": "a calculated one from the Materials Project"}, "values": {"electronic_permittivity_in_HSE06": 7.35, "refractive_index_in_HSE06": 2.71, "birefringence_in_HSE06": 0.751}, "notes_on_the_results": {"notes": ["Electronic permittivity ε∞, with the ions held: 8.63 in the plane of a and b and 4.78 along c, with a mean of 7.35. Well below the gap and above the vibrations, the mean gives a refractive index of 2.710, and the birefringence is 0.751, with the lower index for a field along c.", "Born charges in e, as means over directions: Zr +5.06 (principal values +1.98, +6.60 and +6.60), S −2.53 (principal values −3.30, −3.30 and −0.99)."]}, "run_times": {"this_calculation": ["Our DFT code, HSE06 single point (3 atoms, 75 k-points): 6 s on 16 vCPUs (AMD EPYC).", "Our DFT code, HSE06 DFPT permittivity and Born charges with their ground state (3 atoms, 75 k-points, 600-point k-mesh for the field's response in a reduced basis, 1,152-point k-mesh for the sum of the electric susceptibility, 32-point k-mesh for the exact exchange in that response): 3.7 min on 16 vCPUs (AMD EPYC).", "Together these used 61 vCPU-minutes."]}}